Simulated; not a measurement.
{"formula": "KCoScCl6", "space_group": "C2", "property": "refractive index and optical absorption", "method": {"name": "r²SCAN+U+rVV10 by independent particles, moved to HSE06's gap, without excitons, local fields, phonons or spin–orbit coupling", "program": "dft", "known_error": "We have no test on magnets, and in our tests on 54 other crystals with direct gaps over 1.2 eV, it missed the refractive index measured below the gap by 3% on average."}, "notes": ["In a magnet one shift for all transitions is crude, and those within an ion's own shell, which colour many such crystals, are missing.", "The onsets share the error of HSE06's gap. In our tests on 44 magnetic insulators of 3d metals, HSE06 missed the measured gap, mostly an edge of absorption, by 0.7 eV on average, and was usually too wide.", "The remaining notes are on the crystal's structure and ground state.", "The crystal's structure is within 0.1 Å of space group P312.", "In our tests on five chlorides and bromides, the gap in r²SCAN with a U was up to 1.5 eV too narrow.", "r²SCAN+U+rVV10 can choose the wrong magnetic order, or give one to a crystal that really has none.", "With a U, an order of the d orbitals can distort a crystal far more than it really does."], "caution": "Some of these results are doubtful; see the notes after them.", "structure": {"cell": {"a": 6.389, "b": 11.103, "c": 6.749, "beta": 90.17}, "sites": [["K", "2a", 0, 0, 0], ["Co", "2b", 0, 0.6665, 0.5], ["Sc", "2b", 0, 0.3337, 0.5], ["Cl", "4c", 0.1252, 0.5021, 0.7126], ["Cl", "4c", 0.1808, 0.8146, 0.7085], ["Cl", "4c", 0.1879, 0.1839, 0.71]], "relaxed_in": "r²SCAN+U+rVV10 (U = 2.3 eV on Co)", "starting_structure": "a calculated one from the Alexandria database"}, "values": {"refractive_index_at_long_wavelengths": 1.74, "electronic_permittivity": 3.01, "refractive_index_at_589_nm": 1.77, "refractive_index_at_589_nm_by_polarisation": {"along c": 1.75, "at 5° from a": 1.78, "nearly perpendicular to the ac plane": 1.78}, "birefringence_at_long_wavelengths": 0.026, "birefringence_at_589_nm": 0.03, "abbe_number": 33, "onset_of_direct_absorption_at_1_per_μm_eV": 4.59, "onset_above_band_gap_eV": 0.11, "onset_of_direct_absorption_at_10_per_μm_eV": 5.18, "direct_absorption_at_589_nm_per_μm": 0, "efficiency_of_an_ideal_solar_cell_0.5_μm_thick_by_direct_absorption_percent": 0.0}, "ground_state": {"method": "r²SCAN+U+rVV10", "program": "dft", "energy_above_hull_meV_per_atom": 13, "magnetic_order": "ferromagnetic", "kind_of_order_is_decided_in_this_method": false}, "notes_on_the_results": {"notes": ["Every transition is moved up by 1.03 eV, which makes the least direct gap 4.58 eV, as in HSE06. The band gap in HSE06 is 4.49 eV, and without a phonon or the flip of a spin nothing is absorbed between the two.", "The transition across r²SCAN+U+rVV10's least direct gap, at Γ, is weak: its Kane energy 2|p|²/m is 0.03 eV, as a mean over polarisations. The first transition at that point whose mean Kane energy is 1 eV or more lies 1.34 eV higher.", "Some polarisation reaches 1 per μm at 4.58 eV, but from 4.78 to 5.00 eV none does, and only at 5.11 eV do they all. The first polarisation lies at 11° from a and the last along c, 80° apart. In between, the strongest absorption falls back to 0.08 per μm, at 4.96 eV.", "Up to 12 eV, the mean ε₂, smoothed by 0.1 eV, has peaks of 2.9 at 6.0 eV, 3.2 at 7.8 eV, 2.7 at 9.5 eV and 3.6 at 11.0 eV.", "A weaker band lies below the main absorption, and the onset at 1 per μm may be either's.", "The remaining notes are on the crystal's structure and ground state.", "The crystal's relaxation began in space group P312 with 9 atoms in the primitive cell, and didn't keep that symmetry.", "The magnetic order is undecided, since the lowest states are too close to rank with confidence."]}, "run_times": {"this_property": ["HSE06 single point with band energies (9 atoms, 3×3×3 k-mesh, bands at 8 k-points, spin-polarised): 68 s on 16 vCPUs (Intel Xeon).", "r²SCAN+U+rVV10 single point with independent-particle optics (9 atoms, 180 k-points, 95 bands, k·p interpolation between the k-points, spin-polarised): 1.7 min on 16 vCPUs (Intel Xeon).", "r²SCAN+U+rVV10 single point with independent-particle optics (9 atoms, 180 k-points, 1 k-point for the optics, 32 empty bands, spin-polarised): 97 s on 16 vCPUs (Intel Xeon).", "Together these used 72 vCPU-minutes."]}}